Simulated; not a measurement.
{"formula": "Ag2PuF6", "space_group": "Immm", "property": "band gap", "method": {"name": "HSE06, without phonons or spin–orbit coupling", "program": "dft", "known_error": "We have no test on such magnets, and in our tests on four magnetic dioxides of actinides HSE06 missed the measured gap by 0.3 eV on average."}, "notes": ["Whether the gap is direct is judged in the zone of the magnetic cell, which is twice as large as the crystal's primitive cell and folds its bands.", "Spin–orbit coupling, which is left out, splits a partly filled f shell, and may change this gap markedly.", "The remaining notes are on the crystal's structure and ground state.", "A partly filled 5f shell has several states in r²SCAN, and a calculation can end in one that is up to 0.1 eV per atom above the lowest, with another gap and another ranking of the magnetic orders.", "r²SCAN puts the filled 5f levels of plutonium too high and the empty ones too low, so the real gap may be much wider than r²SCAN's, as it was by 1.5 to 2 eV in our tests of three dioxides.", "r²SCAN can choose the wrong magnetic order, or give one to a crystal that really has none."], "caution": "The crystal's structure or ground state is in some doubt; see the notes after the results.", "values": {"band_gap_eV": 2.66, "gap_type": "direct", "least_direct_gap_eV": 2.66, "band_gap_with_spin_orbit_eV": null}, "structure": {"cell": {"a": 3.968, "b": 5.655, "c": 12.035}, "sites": [["Ag", "4i", 0, 0, 0.3247], ["Pu", "2a", 0, 0, 0], ["F", "4h", 0, 0.2809, 0.5], ["F", "8l", 0, 0.2334, 0.1469]], "relaxed_in": "r²SCAN", "starting_structure": "a guess, made by putting other elements into another crystal's structure, and relaxing or resizing it with learned potentials"}, "ground_state": {"method": "r²SCAN", "program": "dft", "energy_above_hull_meV_per_atom": 13, "band_gap_eV": 1.01, "band_gap_with_spin_orbit_eV": 1.11, "magnetic_order": "antiferromagnetic", "kind_of_order_is_decided_in_this_method": false}, "notes_on_the_results": {"notes": ["HSE06 with spin–orbit coupling isn't set up here for magnets. The change that the coupling makes in r²SCAN would leave a gap of 2.76 eV, but what it does to this partly filled shell there needn't hold in HSE06.", "The remaining notes are on the crystal's structure and ground state.", "The crystal lies 13 meV per atom above another structure of this formula, one from our own calculations in space group P-62m.", "The ground state's moments on plutonium are the spins alone, without the orbital moments that spin–orbit coupling brings. The real moments on plutonium, and their order, may be quite different, or they may vanish.", "The magnetic order is undecided, since the lowest states are too close to rank with confidence.", "The gap depends on the order: in r²SCAN and on the same k-points, another state, with a net moment of 4.0 μB per formula unit, has a gap that is 0.12 eV narrower.", "In its magnetic order, a distortion strains the crystal by up to 0.3% and shifts atoms by up to 0.03 Å, which is averaged out in the structure that is given."]}, "run_times": {"this_property": ["HSE06 single point with band energies, 2 runs (18 atoms, 3×3×3 k-mesh, bands at 5 k-points, spin-polarised): 2.8 to 6.4 min each on 16 vCPUs.", "PBEsol+U single point, 2 runs (18 atoms, 12 k-points, spin-polarised): 9 to 43 s each on 4 vCPUs.", "PBEsol+U search for the lowest filling of the orbitals (18 atoms, 12 k-points, spin-polarised, light settings): 1.9 min on 4 vCPUs (Intel Xeon).", "Together these used 2.6 vCPU-hours."]}}